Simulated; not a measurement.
{"formula": "Cu2MgInS4", "space_group": "I-42m", "property": "band gap", "method": {"name": "HSE06, without phonons or spin–orbit coupling", "program": "dft", "known_error": "In our tests HSE06 left no gap in two magnets that are measured to have one of about 1 eV or more."}, "notes": ["The calculation keeps the crystal's symmetry, so it could miss a gap that needs orbitals or charges to order, or atoms to pair."], "caution": "Some of these results are doubtful; see the notes after them.", "values": {"band_gap_eV": 0.0, "sizes_of_the_largest_moments_within_atomic_spheres_μB": {"Cu": 0.24}}, "structure": {"cell": {"a": 5.48, "c": 10.99}, "sites": [["Cu", "4d", 0, 0.5, 0.25], ["Mg", "2a", 0, 0, 0], ["In", "2b", 0, 0, 0.5], ["S", "8i", 0.2472, 0.2472, 0.1371]], "relaxed_in": "r²SCAN", "starting_structure": "a calculated one from the Alexandria database"}, "ground_state": {"method": "r²SCAN", "program": "dft", "energy_above_hull_meV_per_atom": 49, "band_gap_eV": 0.0, "magnetic_order": "ferromagnetic", "kind_of_order_is_decided_in_this_method": false}, "notes_on_the_results": {"notes": ["It isn't counted as a half-metal in HSE06: the majority spin has a gap of 2.41 eV, but the Fermi level lies at or beyond its lower edge.", "HSE06's run for the gap ends with other moments than the ground state's: the net moment per formula unit goes from 0.50 to 0.99 μB.", "The remaining notes are on the crystal's structure and ground state.", "The magnetic order is undecided, since the lowest states are too close to rank with confidence. DFT often gives a metal weak moments that the real one lacks, so this one's may not be real."]}, "run_times": {"this_property": ["HSE06 single point with band energies (8 atoms, 5×5×5 k-mesh, bands at 9 k-points, spin-polarised): 55 s on 16 vCPUs (AMD EPYC).", "PBEsol+U single point (8 atoms, 16 k-points, spin-polarised): 8 s on 4 vCPUs (Intel Xeon).", "HSE06 single point (8 atoms, 5×5×5 k-mesh, spin-polarised): 29 s on 16 vCPUs (AMD EPYC).", "Together these used 23 vCPU-minutes."]}}